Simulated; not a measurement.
{"formula": "C5H3N3O5", "space_group": "Pna2_1", "property": "refractive index and optical absorption", "method": {"name": "r²SCAN+rVV10 by independent particles, moved to HSE06's gap, without excitons, local fields, phonons or spin–orbit coupling", "program": "dft", "known_error": "In our tests on three crystals of molecules or rare-gas atoms the refractive index was 6 to 9% too high, partly because their relaxed cells are denser than the measured ones."}, "notes": ["Local fields, which are strong in a molecule or a molecular ion, would lower the index most along its bonds, and can halve the birefringence, though they hardly changed a carbonate's.", "The onsets rest on HSE06's gap, which is too narrow in such crystals, and leave out excitons, which lower a real edge and so take back much of that error, or reverse it. In our two tests, that gap lay 0.3 and 0.4 eV above the measured edge of absorption.", "Coordinates of k are in the reciprocal axes of the conventional cell.", "The remaining notes are on the crystal's structure and ground state.", "In a crystal of molecules, the gap in r²SCAN+rVV10 was typically 35 to 45% narrower than by G₀W₀ in our tests."], "structure": {"cell": {"a": 12.254, "b": 9.68, "c": 5.326}, "sites": [["C", "4a", 0.029, 0.2283, 0], ["C", "4a", 0.0998, 0.3384, 0.014], ["C", "4a", 0.1191, 0.1423, 0.6257], ["C", "4a", 0.1845, 0.3528, 0.841], ["C", "4a", 0.1945, 0.2567, 0.6531], ["H", "4a", 0.0121, 0.9448, 0.3176], ["H", "4a", 0.0374, 0.7874, 0.6317], ["H", "4a", 0.2413, 0.4386, 0.8536], ["O", "4a", 0.0131, 0.4082, 0.3709], ["O", "4a", 0.116, 0.054, 0.4602], ["O", "4a", 0.1534, 0.5261, 0.2461], ["O", "4a", 0.1478, 0.8624, 0.0189], ["O", "4a", 0.2178, 0.7043, 0.7817], ["N", "4a", 0.0416, 0.1367, 0.818], ["N", "4a", 0.0877, 0.4314, 0.2224], ["N", "4a", 0.2178, 0.7747, 0.9728]], "relaxed_in": "r²SCAN+rVV10", "starting_structure": "a measured one from the Crystallography Open Database"}, "values": {"refractive_index_at_long_wavelengths": 1.92, "electronic_permittivity": 3.68, "refractive_index_at_589_nm": 2.03, "refractive_index_at_589_nm_by_polarisation": {"along a": 1.94, "along b": 2.03, "along c": 2.12}, "birefringence_at_long_wavelengths": 0.134, "birefringence_at_589_nm": 0.172, "abbe_number": 9.7, "onset_of_direct_absorption_at_1_per_μm_eV": 3.52, "onset_above_band_gap_eV": 0.28, "onset_of_direct_absorption_at_10_per_μm_eV": 3.53, "direct_absorption_at_589_nm_per_μm": 0, "efficiency_of_an_ideal_solar_cell_0.5_μm_thick_by_direct_absorption_percent": 1.1}, "ground_state": {"method": "r²SCAN+rVV10", "program": "dft", "energy_above_hull_meV_per_atom": 563, "magnetic_order": "none"}, "notes_on_the_results": {"notes": ["Every transition is moved up by 0.83 eV, which makes the least direct gap 3.52 eV, as in HSE06. The band gap in HSE06 is 3.24 eV, and without phonons nothing is absorbed between the two.", "The transition across r²SCAN+rVV10's least direct gap, at a point near k = (0.04, 0.09, 0.16), is weak: its Kane energy 2|p|²/m is 0.36 eV, as a mean over polarisations (0.00 along a, 0.68 along b and 0.39 along c). That is summed over the 2 transitions within about 0.03 eV of the lowest. The first transition at that point whose mean Kane energy is 1 eV or more lies 0.42 eV higher. But absorption is strong just above that gap, so the transition across the least direct gap doesn't describe the edge.", "Up to 11 eV, the mean ε₂, smoothed by 0.1 eV, has 6 peaks, of which the lowest in energy and the most prominent are 7.0 at 4.1 eV, 3.9 at 5.5 eV, 2.3 at 6.8 eV and 1.6 at 7.6 eV.", "The remaining notes are on the crystal's structure and ground state.", "Its volume ends 7% smaller and its cell's c ends 7% shorter than in the measured structure from which it began. The calculation leaves out thermal and zero-point expansion."]}, "run_times": {"this_property": ["HSE06 single point with band energies (64 atoms, 20 k-points, bands at 8 k-points): 2.2 min on 32 vCPUs (Intel Xeon).", "r²SCAN+rVV10 single point with independent-particle optics (64 atoms, 36 k-points, 18-point k-mesh for the optics, 290 bands, k·p interpolation between the k-points): 79 s on 16 vCPUs (Intel Xeon).", "r²SCAN+rVV10 single point with independent-particle optics (64 atoms, 36 k-points, 1 k-point for the optics, 90 empty bands): 70 s on 16 vCPUs (Intel Xeon).", "Together these used 1.8 vCPU-hours."]}}